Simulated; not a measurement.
{"formula": "MgMnGeO4", "space_group": "Imma", "property": "orbital make-up of the electronic states", "method": {"name": "r²SCAN+U (U = 1.7 eV on Mn), with Löwdin's projections of the states", "program": "our DFT code", "known_error": "In our tests on eleven compounds of Cr to Ni, VASP's U, which acts on other orbitals than our DFT code's, gave the d states 1 to 9 points more of the valence edge, in one made the lowest empty state another band's, and moved the d states' centre up by up to 0.4 eV and the anion's p down by up to 0.6 in the five where those were compared, while another choice of orbitals often changes a share by 10 to 60% of itself."}, "notes": ["Our DFT code projects the states on free atoms' orbitals, made orthogonal by Löwdin's method, and our own script averages over energy, so counts and shares are approximate.", "A shell's centre is the mean energy of the middle 80% of its filled states, over all its element's atoms, and its marks are the means around their 10% and 90% points. Its count includes its share of the bonds, so a formally empty shell has one too.", "What a shell has below the lowest energy that is counted, as in the 2s bands of N, O and F, is left out, so its count can be short.", "Energies are from the valence-band top, and states are counted down to −12 eV, or −17 for Ge 4s. A shell may have gaps between its marks, so its centre is a mean and needn't be a level. Weight in a distant band can pull a mark far out, and the centre too.", "The U lowers the filled states of the shell that it acts on and raises the empty ones, so these figures depend on its size.", "The shares of the highest filled and the lowest empty state are means over any states that are degenerate with them. Those within 0.3 eV can differ, since a flatter band nearby can outweigh that state.", "The remaining notes are on the crystal's structure and ground state.", "In our tests on oxides of divalent Mn or Ni, the gap in r²SCAN with a U was mostly too narrow, by up to 1.8 eV.", "r²SCAN+U can choose the wrong magnetic order, or give one to a crystal that really has none."], "caution": "Some of these results are doubtful; see the notes after them.", "values": {"filled_shells": {"Mn 3d": {"electrons_per_atom": 5.2, "centre_eV": -2.88, "lower_mark_eV": -5.7, "upper_mark_eV": -0.5}, "Ge 4s": {"electrons_per_atom": 0.6, "centre_eV": -9.58, "lower_mark_eV": -10.2, "upper_mark_eV": -8.1}, "Ge 4p": {"electrons_per_atom": 0.9, "centre_eV": -6.76, "lower_mark_eV": -7.6, "upper_mark_eV": -4.9}, "O 2p": {"electrons_per_atom": 5.2, "centre_eV": -4.85, "lower_mark_eV": -7.7, "upper_mark_eV": -2.8}}, "shares_within_0.3_eV_of_the_valence_band_top_percent": {"Mn 3d": 53, "O 2p": 43, "Ge 4p": 1, "the rest": 3}, "shares_within_0.3_eV_of_the_conduction_band_bottom_percent": {"Ge 4s": 20, "O 2p": 11, "Mn 3d": 5, "the rest": 64}, "shares_of_the_highest_filled_state_percent": {"Mn 3d": 51, "O 2p": 47, "the rest": 2}, "shares_of_the_lowest_empty_state_percent": {"Ge 4s": 20, "O 2p": 8, "Mn 3d": 5, "the rest": 68}}, "structure": {"cell": {"a": 5.942, "b": 5.936, "c": 8.698}, "sites": [["Mg", "4e", 0, 0.25, 0.642], ["Mn", "4c", 0.25, 0.25, 0.25], ["Ge", "4a", 0, 0, 0], ["O", "8h", 0, 0.0019, 0.2122], ["O", "8i", 0.2214, 0.25, -0.0016]], "relaxed_in": "r²SCAN+U (U = 1.7 eV on Mn)", "starting_structure": "a guess, made by putting other elements into a known structure and scaling its cell"}, "ground_state": {"method": "r²SCAN+U", "program": "our DFT code", "energy_above_hull_meV_per_atom": 95, "magnetic_order": "antiferromagnetic"}, "notes_on_the_results": {"notes": ["The rest of the states lies in shells that aren't named, such as most elements' outer s, or in no orbital, as between the atoms. At the conduction-band bottom it is so large that the named shells are a poor description. Most metals' empty p shells aren't projected on, so their neighbours' counts and shares take in part of that weight.", "The remaining notes are on the crystal's structure and ground state.", "Another structure of this formula, one from the Materials Project in space group Pnma, lies 91 meV per atom below the crystal."]}, "run_times": {"this_property": ["Our DFT code, r²SCAN+U single point with density of states (28 atoms, 100 k-points, 700-point k-mesh for the density of states, spin-polarised): 1.8 min on 16 vCPUs (AMD EPYC)."]}}